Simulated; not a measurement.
{"material": "amorphous W₇₇N₁₈Si₅", "nominal_atomic_percent": {"N": 18.0, "Si": 5.0, "W": 77.0}, "how_its_cells_were_made": "The learned potential PET-MAD-S 1.6 cooled 6 melts of about 100 atoms (starting temperature 4400 to 4500 K) at 97 to 300 K/ps, with its pressure corrected to DFT's, to 45% of their starting temperature, and then to 300 K in a few ps. VASP, in r²SCAN at one k-point, without spin, then relaxed each glass's atoms and volume at 0 K. Springs keep nitrogen atoms from pairing while a cell is hot, so a real melt might lose that nitrogen as gas. So fast a quench leaves more disorder than a real glass has, and the composition may really crystallise or unmix. A quench can leave far fewer Si–N bonds than a sputtered film has.", "cell": "Number 6 of 6. One cell's values scatter about the glass's.", "atoms_in_the_cell": {"N": 18, "Si": 5, "W": 77}, "structure": {"method": "A learned potential's quench, relaxed in r²SCAN by VASP.", "cubic_cell_side_angstrom": 11.332, "positions_angstrom": {"N": [[2.45, 8.98, 0.81], [8.63, 3.21, 6.46], [9.61, 6.92, 6.7], [6.88, 8.84, 4.45], [2.25, 10.47, 3.0], [6.99, 6.15, 4.2], [2.23, 2.31, 7.82], [11.17, 8.86, 9.33], [1.16, 9.79, 7.26], [4.65, 8.79, 2.93], [7.99, 5.96, 1.46], [9.17, 10.63, 7.9], [10.37, 9.04, 5.56], [0.69, 3.27, 3.13], [0.53, 0.18, 5.18], [8.44, 7.78, 8.93], [7.93, 5.4, 9.82], [4.67, 10.24, 5.51]], "Si": [[1.91, 0.78, 0.26], [3.38, 6.13, 8.89], [2.06, 4.76, 7.01], [5.49, 4.5, 7.89], [8.01, 0.63, 4.78]], "W": [[5.89, 0.64, 0.09], [0.87, 5.28, 9.27], [8.22, 3.75, 8.42], [0.68, 0.13, 2.17], [2.34, 2.71, 2.03], [7.44, 9.43, 7.93], [4.13, 4.65, 5.62], [8.07, 10.05, 3.15], [1.91, 3.44, 4.78], [7.81, 7.49, 2.87], [10.97, 4.9, 3.86], [8.53, 8.41, 5.55], [8.8, 5.8, 5.22], [10.61, 0.64, 11.01], [3.67, 4.8, 2.88], [10.55, 2.41, 9.06], [11.05, 1.82, 4.22], [9.45, 0.97, 2.2], [8.12, 7.23, 11.04], [9.24, 1.21, 6.87], [3.34, 3.59, 8.82], [3.23, 9.24, 4.26], [6.62, 6.81, 8.73], [3.14, 10.2, 6.88], [6.36, 4.24, 3.88], [10.42, 10.44, 4.14], [6.35, 6.07, 6.22], [1.21, 5.53, 1.12], [10.79, 3.21, 1.52], [11.14, 10.88, 8.33], [6.11, 4.41, 10.42], [2.31, 7.42, 10.82], [3.77, 1.75, 6.65], [6.87, 1.45, 2.57], [3.33, 7.11, 6.35], [4.16, 8.57, 8.77], [6.62, 2.93, 6.15], [4.49, 2.27, 4.07], [8.75, 3.04, 4.26], [4.86, 11.14, 8.84], [2.38, 0.67, 4.48], [1.0, 8.62, 5.62], [9.98, 6.16, 1.67], [8.19, 2.28, 11.14], [3.51, 7.38, 1.82], [10.98, 7.28, 10.8], [5.24, 3.17, 1.44], [10.05, 9.32, 1.38], [8.13, 3.89, 1.78], [3.49, 4.87, 0.06], [3.87, 0.43, 2.07], [9.53, 6.09, 8.48], [0.8, 1.48, 6.72], [6.02, 8.89, 1.49], [0.18, 6.21, 6.34], [10.64, 3.67, 6.6], [5.68, 8.65, 6.24], [1.08, 8.78, 2.38], [2.04, 6.5, 4.09], [10.01, 4.56, 10.7], [1.44, 8.05, 8.38], [5.66, 10.77, 3.82], [5.04, 7.16, 10.81], [3.9, 2.02, 10.83], [2.13, 0.83, 9.17], [3.69, 10.18, 11.06], [6.4, 9.44, 10.26], [5.94, 2.2, 8.88], [10.56, 7.63, 3.85], [9.34, 9.5, 9.92], [1.19, 3.13, 10.76], [5.12, 6.98, 3.94], [5.94, 0.34, 6.49], [8.05, 10.77, 0.55], [0.87, 9.81, 10.9], [7.91, 0.51, 9.17], [5.97, 5.85, 1.49]]}}, "density": {"method": "The volume that VASP's r²SCAN gave after the learned potential's quench.", "known_error": "Against 31 measured amorphous metals it was 3% high on average, and its root-mean-square error in a change was 9%.", "g_per_cm3": 16.6}, "resistivity": {"method": "Calculated by the Kubo–Greenwood formula, in r²SCAN without spin, by our plane-wave PAW DFT code, at 500 eV on a shifted 3×3×3 mesh. The formula's delta function is broadened to a half-width of 0.1 eV at 1/e of its height. The conductivity is averaged over the axes. The structure is VASP's relaxed one, with no thermal motion, so the temperature enters only by the Fermi function. Spin–orbit coupling, localisation beyond the cell, and a real sample's impurities, voids and surfaces are left out.", "known_error": "It narrowly missed our bar on 93 measured amorphous metals with under 40% of Mn, Fe and Co. It was about 10% low on average, and the root-mean-square error of the logarithm was 26% (32% among films), against 53% for one constant. By a split made afterwards, the 71 that are based on transition metals give 21% against 28%, with 83% of clearly different pairs in the right order, where our bar is 85%. All ten that measure over 300 µΩ cm came out at 0.4 to 0.7 of that. Only one of the 93 held nitrogen, and none was a boride or phosphide of an early transition metal.", "cautions": ["Some of these results are doubtful; see the notes after them."], "at_300_k_microohm_cm": 185.0, "at_other_broadenings_microohm_cm": {"0.05 eV": 206.0, "0.2 eV": 176.0, "0.4 eV": 167.0}, "notes_on_the_results": {"cautions": ["In this cell, Bragg reflections are stronger than in most of our glasses, and such partial order can lower the resistivity.", "In this cell, the program found no broadening at which the conductivity is level at 300 K.", "Among the checked alloys that were calculated at 100 to 200 µΩ cm, one constant did as well as this method (22%), so a small difference from another such alloy may not be real."]}}, "density_of_states": {"method": "Our sums over the same levels, in r²SCAN without spin, by our plane-wave PAW DFT code, each broadened by exp(−x²/s²) with s = 0.15 eV, and counting both spins.", "known_error": "It wasn't checked against measurements. A measured Sommerfeld coefficient is larger than the bare one, by the electrons' coupling to vibrations and spins.", "at_the_fermi_level_per_ev_and_atom": 0.51}, "run_times": ["r²SCAN ground state and Kubo–Greenwood sums in our DFT code (100 atoms): 213 s on 16 vCPUs (AMD EPYC)."]}